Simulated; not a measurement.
{"formula": "Na2Sr2Tl", "space_group": "I4/mmm", "property": "relaxed structure and formation energy", "method": {"name": "r²SCAN", "program": "our DFT code", "known_error": "On alloys and other crystals with few anions or none in our tests, it missed measured formation enthalpies by 0.05 eV per atom and volumes by 1.5% on average. Its competing phases and elements may have used any of our builds. Put on one zero, their energies agreed within 0.13 meV per atom in nine of ten, but about one magnetic run in fifty ended in another state."}, "notes": ["A learned potential took the relaxation's first steps, and DFT finished it. No distortion of lower symmetry was looked for, except any that an order of spins or orbitals brings, so the crystal may be unstable against one.", "The values with spin–orbit coupling rest on a further run, with no atom moved. All the others leave it out. In our tests on six compounds, our DFT code and VASP differed by 0.01 eV per atom on average in the coupling's effect on the formation energy.", "The hull is built from a list of measured and predicted phases of these elements, in the same method. Most of those were relaxed by a learned potential and then loosely by DFT, which in a few left the potential's cell as it was.", "Without spin–orbit coupling, which lowers free atoms of Tl, Pb, Bi and Po, the cohesive energy is too high.", "The states at the Fermi level are averaged over about 0.1 eV.", "The formation energy is relative to bcc Na, fcc Sr (ferromagnetic in r²SCAN, unlike the real metal; the moments lower that metal by about 8 meV per Sr atom) and hcp Tl.", "Our list of phases has no other structure of this formula, so none was compared."], "structure": {"cell": {"a": 4.118, "c": 23.262}, "sites": [["Na", "4e", 0, 0, 0.2048], ["Sr", "4e", 0, 0, 0.4174], ["Tl", "2a", 0, 0, 0]], "relaxed_in": "r²SCAN", "before_relaxation": {"source": "a calculated one from the Alexandria database", "space_group": "I4/mmm", "cell": {"a": 4.186, "c": 22.284}, "sites": [["Na", "4e", 0, 0, 0.2059], ["Sr", "4e", 0, 0, 0.4143], ["Tl", "2a", 0, 0, 0]]}}, "values": {"formation_energy_eV_per_atom": -0.222, "energy_above_hull_meV_per_atom": 19, "cohesive_energy_eV_per_atom": 1.79, "band_gap_eV": 0.0, "states_at_fermi_level_per_eV_per_atom": 0.59, "unenhanced_sommerfeld_coefficient_mJ_per_K2_per_mol_of_atoms": 1.38, "density_g_per_cm3": 3.58, "volume_Å3_per_atom": 39.45, "magnetic_order": "none", "formation_energy_with_spin_orbit_eV_per_atom": -0.243, "band_gap_with_spin_orbit_eV": 0.0, "states_at_fermi_level_with_spin_orbit_per_eV_per_atom": 0.57, "dimensions_of_bonding": 3, "is_polar": false, "nearest_neighbours_Å": {"Sr–Tl": 3.49, "Na–Na": 3.59}, "neighbours": {"Na": "8 Na (4 at 3.59 and 4 at 4.12 Å) and 4 Sr at 4.07 Å [cuboctahedron]", "Sr": "4 Tl at 3.49 Å, 5 Sr (1 at 3.84 and 4 at 4.12 Å) and 4 Na at 4.07 Å", "Tl": "8 Sr at 3.49 Å [cube]"}, "lowest_mixture_of_other_formulas": [{"formula": "Sr28Tl11", "space_group": "Imm2", "share_of_atoms": 0.422, "formation_energy_eV_per_atom": -0.367, "structure_is_by_analogy": true}, {"formula": "Na", "share_of_atoms": 0.384}, {"formula": "NaSr6Tl5", "space_group": "Immm", "share_of_atoms": 0.195, "formation_energy_eV_per_atom": -0.444, "structure_is_by_analogy": true}], "energy_above_that_mixture_meV_per_atom": 19}, "notes_on_the_results": {"notes": ["The relaxed crystal is itself among the listed phases, one from Alexandria.", "No moments survive from a start with parallel spins."]}, "run_times": {"relaxation_and_ground_state": ["The learned potential PET-MAD, first guess at the structure, which DFT may not use (5 atoms): 11 s on 4 vCPUs (AMD EPYC).", "Our DFT code, r²SCAN single point, 3 runs (5 atoms): from 7 s (243 k-points, light settings) to 13 s (243 k-points, spin-polarised, light settings) on 4 vCPUs (Intel Xeon), summing to 31 s.", "Our DFT code, r²SCAN relaxation (5 atoms, 243 k-points, 5 steps): 16 s on 4 vCPUs (Intel Xeon).", "Our DFT code, r²SCAN relaxation (5 atoms, 576 k-points, 5 steps): 12 s on 16 vCPUs (Intel Xeon).", "Our DFT code, r²SCAN single point with band energies (5 atoms, 256 k-points, bands at 106 k-points): 14 s on 4 vCPUs (Intel Xeon).", "Our DFT code, r²SCAN single point with density of states (5 atoms, 147 k-points, 1,176-point k-mesh for the density of states): 18 s on 4 vCPUs (Intel Xeon).", "Our DFT code, r²SCAN+SOC single point with density of states (5 atoms, 147 k-points, 1,176-point k-mesh for the density of states): 7 s on 16 vCPUs (AMD EPYC).", "Together these used 11 vCPU-minutes."]}}